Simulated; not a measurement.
{"title": "CH₃Cl breaking its C–Cl bond, on bare Ge(100), with buckled dimers (p(2×2))", "sort": "an etchant's dissociation", "process": "chemical etching, by neutral molecules or atoms in a vacuum, with no ions, light or solvent", "equation": "the surface + CH₃Cl(g) → CH₃ (on 1 Ge) + Cl (on 1 Ge)", "notation": "A star marks an atom that is bound to the rest of the solid, a dot a dangling bond, and (g) one molecule or atom in the gas.", "surface": "bare Ge(100), with buckled dimers (p(2×2)).", "molecules": ["CH₃Cl, chloromethane"], "series": [{"series": "A molecule breaks one of its bonds on a bare surface (the surface: bare Ge(100), with buckled dimers (p(2×2)))", "what_changes": "the etchant", "here": "CH₃Cl"}, {"series": "A molecule breaks one of its bonds on a bare surface (the etchant: CH₃Cl)", "what_changes": "the surface and its site", "here": "bare Ge(100), with buckled dimers (p(2×2))"}], "method": {"slab": "The slab was cut from the bulk crystal, with 7 atomic layers and an H-capped back. The lowest 2 layers and their H are held. For this record DFT relaxed all but the 32 held atoms of the slab's 72 (Ge₅₆H₁₆), in a periodic cell of 11.31 by 11.31 Å at 90° (1.28 nm²) that is 25 Å high.", "dft": "Plane-wave PAW DFT, with a cutoff of 510 eV (around which the plane waves fade out), a 2×2 mesh of k-points shifted from Γ by 0.5 and 0.5 of a step, Gaussian smearing of 0.01 eV and a dipole correction. Each gas is one molecule in a box, at the same cutoff. Structures were converged on r²SCAN+rVV10's own forces, to 0.03 eV/Å unless a doubt says otherwise, by our optimiser, in which a learned potential only chooses the next point. Each energy is then a single point with a search for lower electronic states, magnetic ones included. The values in HSE06-D3(BJ), rev-vdW-DF2 and RPBE are such single points on r²SCAN+rVV10's structures, and not those methods' own minima or saddles. RPBE has no dispersion term, so can put a state that dispersion binds, as it does a large adsorbed molecule, far too high.", "search": "Paths were searched with the potential PET-MAD (PET-MAD-S 1.6, learned from r²SCAN without spin), with D3(BJ) added. From 8 choices of reacting atoms it relaxed 112 poses with the bonds half made, tried to climb from 16 of them to saddles, and drove the bonds from 10 other starts, and found 15 paths, repeats included. The choices were of these sorts: with only Cl drawn to Ge; with Cl drawn to Ge and C to Ge. 3 of the lowest paths were then tried in DFT. The record gives one that runs downhill from the gas if there is one, and otherwise the lowest, preferring those without side reactions. Each saddle has a negative curvature in DFT, and was followed down on both sides. A lower path, or another reaction altogether, may exist. Any barrier between the gas and the path's start wasn't searched for in DFT. Beside those counts, a second search from 40 new starts, with another learned potential, offered DFT no further path. The lowest product was sought from poses of the whole gas, and then by 382 relaxations in another learned potential, with the fragments set down at random sites or as in like cases' products. DFT relaxed 4 of the forms that those searches gave. The times that are listed leave out those searches' runs on the potentials.", "zero_point_terms": "They are harmonic, from the vibrations of 10 atoms at and around the reacting bonds, with all the others held.", "warnings": "The optimiser's points go through the program's interface for dynamics, which can warn of a trajectory's energy whenever the search jumps to an unrelated structure. A real change of electronic state at a given structure shows against its single point, and is then listed as a doubt."}, "known_errors": ["This sort of step hasn't been checked against measurements. Where 17 saddles from the same search were set against experiments, mostly for small molecules on silicon and metals, r²SCAN+rVV10's energy from the gas was off by 0.38 eV on average (70% of their mean size), and too low in 16.", "In a random 44 steps with a whole barrier, a harder search from another seed moved that by a mean 0.04 eV (3%), and lowered no highest saddle by over 0.05 eV, but in two it found only a barrier 0.3 or 0.5 eV (5 or 48%) higher. Of eight with a partial or stray path, it lowered one by 1.05 eV (75% of those barriers' mean). Of 11 with no barrier, it gave a saddle in one. ", "Energies are electronic ones, extrapolated to no smearing, with no zero-point, thermal or entropy terms and no spin–orbit coupling. They hold for this slab and coverage, and the slab's size wasn't varied for this case.", "The usual search tries only some starts, at nearby pairs of sites, so for a dissociation it can miss a much easier route, such as an attack from another side or by a farther atom."], "doubts": ["The p(2×2) buckling stands in for the real face's closely related c(4×2)."], "reacting_bonds": {"mechanism_searched": "One C–Cl bond parts. The halves were drawn towards open atoms of the surface, but are free to end anywhere, or to part further.", "site_and_mechanism": "with only Cl drawn to Ge", "bonds_to_break": ["Cl77–C73"], "pairs_that_the_search_drew_together": ["Ge49–Cl77"]}, "outcome": "One saddle was found on the path. The lowest product found with no other bond of the gas parted is another form of CH₃ (on 1 Ge) + Cl (on 1 Ge).", "values": [{"quantity": "barrier", "definition": "The energy of the saddle less that of the path's start.", "eV": {"r²SCAN+rVV10": 0.29, "HSE06-D3(BJ)": 0.41, "rev-vdW-DF2": 0.29, "RPBE": 0.36}, "agreement": "The slab's 3 methods with dispersion span 0.12 eV, or 41% of r²SCAN+rVV10's value.", "zero_point_term_to_add_eV": {"r²SCAN+rVV10": -0.04}}, {"quantity": "saddle's energy from the gas", "definition": "The energy of the saddle less that of the reactants apart. It's negative where the saddle lies below the gas's level.", "eV": {"r²SCAN+rVV10": -0.27, "HSE06-D3(BJ)": -0.15, "rev-vdW-DF2": -0.15, "RPBE": 0.48}, "agreement": "The slab's 3 methods with dispersion agree on the sign, and span 0.12 eV, or 44% of r²SCAN+rVV10's value. RPBE, without dispersion, has the opposite sign to r²SCAN+rVV10.", "zero_point_term_to_add_eV": {"r²SCAN+rVV10": -0.01}}, {"quantity": "reverse barrier", "definition": "The energy of the saddle less that of the path's end.", "eV": {"r²SCAN+rVV10": 2.11, "HSE06-D3(BJ)": 2.18, "rev-vdW-DF2": 1.86, "RPBE": 2.05}, "agreement": "The slab's 3 methods with dispersion span 0.32 eV, or 15% of r²SCAN+rVV10's value.", "zero_point_term_to_add_eV": {"r²SCAN+rVV10": -0.01}}, {"quantity": "largest rise", "definition": "Each method's own largest rise from one state to a later one, between the reactants and the products, among the states that it calculated. In r²SCAN+rVV10 it's from the path's start to the saddle.", "eV": {"r²SCAN+rVV10": 0.29, "HSE06-D3(BJ)": 0.41, "rev-vdW-DF2": 0.29, "RPBE": 0.48}, "agreement": "The slab's 3 methods with dispersion span 0.12 eV, or 41% of r²SCAN+rVV10's value.", "zero_point_term_to_add_eV": {"r²SCAN+rVV10": -0.04}}, {"quantity": "adsorption energy", "definition": "The energy of the path's start less that of the reactants apart. It's negative where the gas binds, before it reacts. Only places near the reacting sites were searched.", "eV": {"r²SCAN+rVV10": -0.56, "HSE06-D3(BJ)": -0.56, "rev-vdW-DF2": -0.43, "RPBE": 0.12}, "agreement": "The slab's 3 methods with dispersion agree on the sign, and span 0.13 eV, or 23% of r²SCAN+rVV10's value. RPBE, without dispersion, has the opposite sign to r²SCAN+rVV10.", "zero_point_term_to_add_eV": {"r²SCAN+rVV10": 0.03}}, {"quantity": "reaction energy", "definition": "The energy of the path's end less that of the reactants apart. It's negative where the step releases energy. The product is the minimum in which this path ends, and may not be the lowest.", "eV": {"r²SCAN+rVV10": -2.38, "HSE06-D3(BJ)": -2.33, "rev-vdW-DF2": -2.0, "RPBE": -1.58}, "agreement": "The slab's 3 methods with dispersion agree on the sign, and span 0.38 eV, or 16% of r²SCAN+rVV10's value. RPBE, without dispersion, has the same sign as r²SCAN+rVV10.", "zero_point_term_to_add_eV": {"r²SCAN+rVV10": 0.01}}, {"quantity": "reaction energy to the lowest product found", "definition": "The energy of the same bond's splitting, to the lowest product of a separate search over sites and conformers, which a learned potential proposed and DFT relaxed. No path to that product was calculated. This case's series take this value. In it C73 is bonded to H75, H76, H74 and Ge52; Cl77 is bonded to Ge49.", "eV": {"r²SCAN+rVV10": -2.6, "HSE06-D3(BJ)": -2.57, "rev-vdW-DF2": -2.17, "RPBE": -1.77}, "agreement": "The slab's 3 methods with dispersion agree on the sign, and span 0.43 eV, or 17% of r²SCAN+rVV10's value. RPBE, without dispersion, has the same sign as r²SCAN+rVV10."}], "rate_constants": {"about": "log₁₀ of rates in s⁻¹ over one saddle at one site, by harmonic transition-state theory. Each takes its method's energies, and r²SCAN+rVV10's quantum vibrations of the atoms that the zero-point terms cover, with those under 50 cm⁻¹ raised to that. The spread is that of the methods with dispersion. It isn't the whole error, since tunnelling, other paths, anharmonic motion and the other atoms' entropy are left out. None is given where a barrier is too low for the theory, or from a molecule that the method binds by under 3kT. They haven't been checked against measurements, and aren't rates of growth or etching.", "tables": [{"of": "From the gas over the saddle. It's for a free site and an ideal gas at 1 Torr, and holds while adsorbed molecules mostly desorb again. None is given where they would mostly fill the site.", "rates": [{"celsius": 25, "log10_per_second": {"r²SCAN+rVV10": null, "HSE06-D3(BJ)": 3.9, "rev-vdW-DF2": 3.8, "RPBE": -6.7}}, {"celsius": 250, "log10_per_second": {"r²SCAN+rVV10": 4.2, "HSE06-D3(BJ)": 3.0, "rev-vdW-DF2": 3.0, "RPBE": -3.0}, "spread_in_decades": 1.2}, {"celsius": 600, "log10_per_second": {"r²SCAN+rVV10": 3.6, "HSE06-D3(BJ)": 2.8, "rev-vdW-DF2": 2.8, "RPBE": -0.8}, "spread_in_decades": 0.8}]}, {"of": "From the path's start over the saddle. The molecule can desorb instead, so this doesn't rank gases by how readily they react.", "rates": [{"celsius": 25, "log10_per_second": {"r²SCAN+rVV10": 7.7, "HSE06-D3(BJ)": 5.6, "rev-vdW-DF2": 7.8, "RPBE": null}, "spread_in_decades": 2.2}, {"celsius": 250, "log10_per_second": {"r²SCAN+rVV10": 9.6, "HSE06-D3(BJ)": 8.4, "rev-vdW-DF2": 9.7, "RPBE": null}, "spread_in_decades": 1.3}, {"celsius": 600, "log10_per_second": {"r²SCAN+rVV10": 10.7, "HSE06-D3(BJ)": 10.0, "rev-vdW-DF2": 10.7, "RPBE": null}, "spread_in_decades": 0.7}]}, {"of": "Backwards from the path's end over the saddle.", "rates": [{"celsius": 25, "log10_per_second": {"r²SCAN+rVV10": -23.0, "HSE06-D3(BJ)": -24.2, "rev-vdW-DF2": -18.7, "RPBE": -22.0}, "spread_in_decades": 5.5}, {"celsius": 250, "log10_per_second": {"r²SCAN+rVV10": -7.6, "HSE06-D3(BJ)": -8.3, "rev-vdW-DF2": -5.2, "RPBE": -7.1}, "spread_in_decades": 3.1}, {"celsius": 600, "log10_per_second": {"r²SCAN+rVV10": 0.6, "HSE06-D3(BJ)": 0.2, "rev-vdW-DF2": 2.1, "RPBE": 0.9}, "spread_in_decades": 1.9}]}]}, "states": {"about": "All of these are r²SCAN+rVV10's, unless a key names another method. An atom's number is its place in the cell, and a bonded neighbour is any atom within about 1.3 times the sum of the covalent radii, which at a saddle can be a mere contact. Energies count from the surface before the step, with any arriving gas far away. An imaginary wavenumber is from DFT's curvature along a direction that the optimiser's model gave, so its size is a lower limit. Stiff vibrations are the harmonic ones above 1300 cm⁻¹, of the atoms around the reacting bonds alone. Bader's charges are left out where their basins were doubtful, and on a slab with covalent bonds between like atoms, where their signs can mislead. Löwdin's are on another scale, and are too positive by the electrons that their orbitals miss, as their mean shows. A slab's gap and edges are those of the whole thin slab at its k-points, surface states and underside included, so they aren't the material's own. Those points omit Γ, so they can overstate even the slab's gap, and serve only to compare states. Where a molecule has no bound empty level, its LUMO is a state of its box. The dipole is the whole cell's, and is positive where its positive end is on top.", "in_order": [{"state": "the surface before the step", "is": "a minimum", "bonded_neighbours_Å": {"Ge49": "Ge42 2.44, Ge41 2.44, Ge52 2.53"}, "loewdin_charges_e": {"Ge49": 0.2, "mean of all atoms": 0.03}, "gap_eV": {"r²SCAN+rVV10": 0.42, "HSE06-D3(BJ)": 0.76}, "band_edges_from_the_vacuum_eV": {"r²SCAN+rVV10": {"highest_filled": -5.0, "lowest_empty": -4.58}, "HSE06-D3(BJ)": {"highest_filled": -5.1, "lowest_empty": -4.34}}, "dipole_e_Å": -0.15}, {"state": "the arriving gas", "is": "a molecule of CH₃Cl", "lengths_Å": {"Cl77–C73": 1.78}, "stiff_vibrations_per_cm": [1375, 1478, 1480, 3066, 3168, 3169], "bonded_neighbours_Å": {"C73": "H76 1.09, H75 1.09, H74 1.09, Cl77 1.78", "Cl77": "C73 1.78"}, "loewdin_charges_e": {"C73": -0.39, "Cl77": -0.08, "mean of all atoms": 0.05}, "homo_lumo_gap_eV": {"r²SCAN+rVV10": 7.02, "HSE06-D3(BJ)": 7.53}}, {"state": "the path's start", "is": "a minimum", "energy_eV": -0.56, "lengths_Å": {"Cl77–C73": 1.81, "Ge49–Cl77": 2.59}, "stiff_vibrations_per_cm": [1340, 1448, 1456, 3063, 3174, 3197], "bonded_neighbours_Å": {"Ge49": "Ge41 2.47, Ge42 2.47, Ge52 2.55, Cl77 2.59", "C73": "H76 1.08, H74 1.08, H75 1.09, Cl77 1.81", "Cl77": "C73 1.81, Ge49 2.59"}, "loewdin_charges_e": {"Ge49": 0.19, "C73": -0.39, "Cl77": 0.1, "mean of all atoms": 0.03}, "gap_eV": {"r²SCAN+rVV10": 0.5, "HSE06-D3(BJ)": 0.85}, "dipole_e_Å": 0.1}, {"state": "the saddle", "is": "a saddle", "energy_eV": -0.27, "lengths_Å": {"Cl77–C73": 2.15, "Ge49–Cl77": 2.4}, "imaginary_wavenumber_per_cm": 406, "stiff_vibrations_per_cm": [1384, 1398, 3108, 3286, 3309], "bonded_neighbours_Å": {"Ge49": "Cl77 2.40, Ge41 2.47, Ge42 2.47, Ge52 2.58", "C73": "H76 1.08, H74 1.08, H75 1.08, Cl77 2.15", "Cl77": "C73 2.15, Ge49 2.40"}, "loewdin_charges_e": {"Ge49": 0.21, "C73": -0.38, "Cl77": -0.08, "mean of all atoms": 0.03}, "gap_eV": {"r²SCAN+rVV10": 0.5, "HSE06-D3(BJ)": 0.85}, "dipole_e_Å": 0.0}, {"state": "the path's end", "is": "a minimum", "energy_eV": -2.38, "lengths_Å": {"Cl77–C73": 4.04, "Ge49–Cl77": 2.22}, "stiff_vibrations_per_cm": [1446, 1449, 3040, 3131, 3132], "bonded_neighbours_Å": {"Ge49": "Cl77 2.22, Ge41 2.47, Ge42 2.47, Ge52 2.60", "C73": "H76 1.09, H74 1.09, H75 1.09, Ge54 1.96", "Cl77": "Ge49 2.22"}, "loewdin_charges_e": {"Ge49": 0.27, "C73": -0.67, "Cl77": -0.3, "mean of all atoms": 0.03}, "gap_eV": {"r²SCAN+rVV10": 0.45, "HSE06-D3(BJ)": 0.8}, "dipole_e_Å": -0.25, "other_bonds_since_the_reactants": "Ge54–C73 formed"}]}, "structures": {"about": "Positions in Å of the reacting groups and the atoms that hold them, with the vacuum along +z. The minima and saddles are r²SCAN+rVV10's. The slab is periodic in its plane, so two bonded atoms may be printed a cell apart.", "the path's start": "Ge41 4.23 4.08 14.05; Ge42 7.23 7.08 14.05; Ge49 6.35 4.96 14.96; Ge52 8.08 3.23 15.68; Ge54 2.33 8.99 15.64; C73 4.47 6.86 17.11; H74 4.75 7.74 17.69; H75 4.48 7.07 16.04; H76 3.52 6.45 17.42; Cl77 5.74 5.60 17.39", "the saddle": "Ge41 4.24 4.09 14.05; Ge42 7.22 7.07 14.05; Ge49 6.29 5.03 15.08; Ge52 8.05 3.26 15.73; Ge54 2.37 8.95 15.53; C73 4.07 7.23 16.73; H74 4.47 8.05 17.31; H75 4.28 7.20 15.67; H76 3.21 6.70 17.10; Cl77 5.55 5.76 17.24", "the path's end": "Ge41 4.27 4.11 14.07; Ge42 7.20 7.04 14.07; Ge49 6.23 5.08 15.22; Ge52 8.03 3.28 15.74; Ge54 2.30 9.02 15.26; C73 2.65 8.67 17.15; H74 2.97 9.59 17.64; H75 3.44 7.92 17.22; H76 1.74 8.29 17.63; Cl77 5.51 5.81 17.19"}, "run_times": ["search for the step's paths with the learned potential PET-MAD and D3(BJ) (77 atoms): 1,178 s on 16 vCPUs (AMD EPYC).", "starts for a second search with the learned potential PET-MAD and D3(BJ) (77 atoms): 208 s on 8 vCPUs (AMD EPYC).", "searches for saddles and their ends with a learned potential, and not DFT (77 atoms): 28 s on one shared H100.", "r²SCAN+rVV10 relaxation, with the learned potential PET-MAD choosing the steps, 8 runs (72 to 77 atoms): 41 to 202 s each on 16 vCPUs (AMD EPYC, AMD EPYC 9755, Intel Xeon 6975P-C).", "r²SCAN+rVV10 single point, with a search for lower electronic states, 11 runs (72 to 77 atoms): 122 to 304 s each on 16 vCPUs (AMD EPYC, AMD EPYC 9755, Intel Xeon, Intel Xeon 6975P-C).", "r²SCAN+rVV10 relaxation of a molecule in the DFT code, with the learned potential PET-MAD choosing the steps (5 atoms): 14 s on 8 vCPUs (AMD EPYC).", "r²SCAN+rVV10 single point of a molecule in the DFT code, with a search for lower electronic states (5 atoms): 18 s on 8 vCPUs (AMD EPYC).", "r²SCAN+rVV10 search for saddles and their ends in the DFT code, with the learned potential PET-MAD choosing the steps (77 atoms): 674 s on 16 vCPUs (AMD EPYC).", "rev-vdW-DF2 single point, with a search for lower electronic states, 2 runs (72 to 77 atoms): 153 to 193 s each on 16 vCPUs (AMD EPYC 9755, Intel Xeon).", "RPBE single point, with a search for lower electronic states, 2 runs (72 to 77 atoms): 76 to 169 s each on 16 vCPUs (AMD EPYC, AMD EPYC 9755).", "HSE06-D3(BJ) single point, with a search for lower electronic states (77 atoms): 46 s on one H100.", "rev-vdW-DF2 single point of a molecule in the DFT code, with a search for lower electronic states (5 atoms): 15 s on 8 vCPUs (AMD EPYC).", "RPBE single point of a molecule in the DFT code, with a search for lower electronic states (5 atoms): 9 s on 8 vCPUs (AMD EPYC).", "HSE06-D3(BJ) single point of a molecule in the DFT code, with a search for lower electronic states (5 atoms): 23 s on 8 vCPUs (Intel Xeon).", "HSE06-D3(BJ) single point, with a search for lower electronic states (72 atoms): 19 s on one H200.", "rev-vdW-DF2 single points on 3 structures in the DFT code, with a search for lower electronic states (77 atoms): 289 s on 16 vCPUs (AMD EPYC).", "RPBE single points on 3 structures in the DFT code, with a search for lower electronic states (77 atoms): 369 s on 16 vCPUs (Intel Xeon).", "HSE06-D3(BJ) single points on 3 structures in the DFT code, with a search for lower electronic states (77 atoms): 56 s on one H200.", "r²SCAN+rVV10 force constants by finite differences in the DFT code, 4 runs (72 to 77 atoms): 601 to 1,642 s each on 16 vCPUs (AMD EPYC 9755, Intel Xeon 6975P-C).", "r²SCAN+rVV10 force constants by finite differences in the DFT code (5 atoms): 63 s on 8 vCPUs (AMD EPYC)."]}